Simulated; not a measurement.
{"formula": "BeS", "space_group": "P6_3mc", "property": "second-order optical susceptibility", "method": {"name": "r²SCAN perturbation theory to third order, for the electrons at low frequency with the ions held", "program": "The DFT code, with our own scripts for the figures over directions", "known_error": "In our tests on 17 crystals with gaps over 1.5 eV in r²SCAN, a main entry was typically 15% from the one measured with infrared light and at worst 3 times it, in NaNO₂, and small entries were far rougher."}, "notes": ["The response has local fields but no excitons, and keeps r²SCAN's own gap, which is about 3.9 eV on its k-mesh, though a mesh can miss the band edges.", "d is half of χ⁽²⁾, in Voigt's notation with x along a and z along c. Symmetry, and Kleinman's at low frequency, gives the entries that aren't listed, and all change sign in the inverted crystal.", "A powder's d is Kurtz and Perry's root mean square over orientations, which ignores phase matching. The largest d is a size, without its sign.", "Miller's ratio is the powder's d over the cube of the mean linear susceptibility.", "The remaining notes are on the crystal's structure and ground state.", "The gap in r²SCAN is typically 20 to 30% too narrow, by our tests."], "values": {"powder_d_pm_per_V": 1.69, "largest_d_with_pump_and_harmonic_polarised_alike_pm_per_V": 3.24, "light_polarised_for_that_d": "along c", "d_pm_per_V": {"d33": 3.24, "d31": -1.49}, "refractive_indices_for_light_polarised": {"across c": 2.223, "along c": 2.225}, "miller_ratio_pm_per_V": 0.027}, "structure": {"cell": {"a": 3.442, "c": 56.259}, "sites": [["Be", "2a", 0, 0, 0], ["Be", "2a", 0, 0, 0.1499], ["Be", "2a", 0, 0, 0.2999], ["Be", "2b", "1/3", "2/3", 0.05], ["Be", "2b", "1/3", "2/3", 0.1999], ["Be", "2b", "1/3", "2/3", 0.3498], ["Be", "2b", "1/3", "2/3", 0.45], ["Be", "2b", "1/3", "2/3", 0.6], ["Be", "2b", "1/3", "2/3", 0.7499], ["Be", "2b", "1/3", "2/3", 0.8999], ["S", "2a", 0, 0, 0.0375], ["S", "2a", 0, 0, 0.1874], ["S", "2a", 0, 0, 0.3373], ["S", "2b", "1/3", "2/3", 0.0875], ["S", "2b", "1/3", "2/3", 0.2374], ["S", "2b", "1/3", "2/3", 0.3873], ["S", "2b", "1/3", "2/3", 0.4875], ["S", "2b", "1/3", "2/3", 0.6374], ["S", "2b", "1/3", "2/3", 0.7874], ["S", "2b", "1/3", "2/3", 0.9375]], "relaxed_in": "r²SCAN", "starting_structure": "a guess, made by putting other elements into another crystal's structure, and relaxing or resizing it with learned potentials"}, "ground_state": {"method": "r²SCAN", "program": "dft", "energy_above_hull_meV_per_atom": 0, "magnetic_order": "none"}, "run_times": {"this_property": ["r²SCAN DFPT Raman tensors and χ⁽²⁾ with their ground state (40 atoms, 25 k-points, 100-point k-mesh for the density and further k-points of its own for the field's response): 4.7 min on 16 vCPUs (AMD EPYC)."]}}